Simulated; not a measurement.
{"formula": "RbKPtC2", "space_group": "P3m1", "property": "refractive index and optical absorption", "method": {"name": "r²SCAN by independent particles, moved to HSE06's gap, without excitons, local fields, phonons or spin–orbit coupling", "program": "dft", "known_error": "In our tests on 54 crystals with direct gaps over 1.2 eV, it missed the refractive index measured below the gap by 3% on average, while Abbe numbers were about a quarter too high, and absorption near the edge was often only half the measured."}, "notes": ["If p, d or f levels of Pt form a band edge, spin–orbit coupling mixes them, which can shrink the spread between polarisations.", "The onsets share the error of HSE06's gap. In our tests on nine compounds of Pd, Pt or Ir without moments, none an oxide, fluoride or chloride, HSE06 missed the measured gap by 0.3 eV on average, either way.", "The remaining notes are on the crystal's structure and ground state.", "In an intermetallic compound, boride, carbide or silicide of a transition metal, the gap in r²SCAN can be too wide as well as too narrow.", "With spin–orbit coupling a gap in r²SCAN is usually too narrow, so it needn't be nearer the real one than the gap without."], "caution": "Some of these results are doubtful; see the notes after them.", "values": {"refractive_index_at_long_wavelengths": 2.42, "electronic_permittivity": 6.35, "refractive_index_at_589_nm": 2.81, "refractive_index_at_589_nm_by_polarisation": {"across c": 2.04, "along c": 4.37}, "birefringence_at_long_wavelengths": 1.482, "birefringence_at_589_nm": 2.331, "abbe_number": null, "onset_of_direct_absorption_at_1_per_μm_eV": 1.73, "onset_above_band_gap_eV": 0.02, "onset_of_direct_absorption_at_10_per_μm_eV": 1.85, "direct_absorption_at_589_nm_per_μm": 24, "efficiency_of_an_ideal_solar_cell_0.5_μm_thick_by_direct_absorption_percent": 28.0}, "structure": {"cell": {"a": 5.277, "c": 5.204}, "sites": [["Rb", "1a", 0, 0, 0], ["K", "1b", "1/3", "2/3", 0.4418], ["Pt", "1c", "2/3", "1/3", 0.7029], ["C", "1c", "2/3", "1/3", 0.0816], ["C", "1c", "2/3", "1/3", 0.325]], "relaxed_in": "r²SCAN", "starting_structure": "a calculated one from the Open Quantum Materials Database"}, "ground_state": {"method": "r²SCAN", "program": "dft", "energy_above_hull_meV_per_atom": 6, "magnetic_order": "none"}, "notes_on_the_results": {"notes": ["Every transition is moved up by 0.55 eV, which makes the least direct gap 1.73 eV, as in HSE06. The band gap in HSE06 is 1.71 eV, and without phonons nothing is absorbed between the two.", "The transition across r²SCAN's least direct gap, at L, is allowed: its Kane energy 2|p|²/m is 3.10 eV, as a mean over polarisations (0.08 across c and 9.1 along c). That is summed over the 2 transitions within about 0.03 eV of the lowest.", "Some polarisation reaches 1 per μm at 1.73 eV, and at 2.53 eV all of them do, a spread of 0.80 eV. By axis, it is first reached at 2.53 eV across c and 1.73 eV along c.", "Up to 9 eV, the mean ε₂, smoothed by 0.1 eV, has 5 peaks, of which the lowest in energy and the most prominent are 9.0 at 2.1 eV, 9.4 at 2.8 eV, 5.0 at 4.5 eV and 3.0 at 6.5 eV.", "Light of 589 nm lies above the direct gap, so the index there is the real part of a complex one, which we haven't tested and which can change fast with the wavelength. The mean index doesn't rise from 656 nm to 486, where it is 3.22 and 2.58, so it has no Abbe number.", "The mean indices, the absorption, its onsets and the efficiency are from n and k averaged over the three principal polarisations, whose permittivities are the eigenvalues of the complex tensor. The electronic permittivity is the mean of those eigenvalues in the static limit, and so needn't be the mean index squared. At 589 nm the three polarisations have indices of 2.04, 2.04 and 4.37, and coefficients 4πk/λ of 0.97, 0.97 and 70 per μm. Where the polarisations differ much, a real film or powder can be far from their mean, depending on its grains' size and orientation.", "Sunlight (AM1.5G) offers 22.1 mA/cm² above the band gap of 1.71 eV, of which a film 500 nm thick on a mirror, with no reflection at its front, absorbs 21.6. With only the radiative loss of a perfect absorber with that gap, a film's efficiency would be 28.0%.", "Spin–orbit coupling, which is left out, narrows the least direct gap by 0.31 eV, and may move the onsets by as much. A solar cell's efficiency could be far from this one."]}, "run_times": {"this_property": ["HSE06 single point with band energies (5 atoms, 5×5×5 k-mesh, bands at 8 k-points): 15 s on 16 vCPUs (AMD EPYC).", "r²SCAN single point with independent-particle optics (5 atoms, 144 k-points, 51 bands, k·p interpolation between the k-points): 36 s on 4 vCPUs (Intel Xeon).", "r²SCAN single point with independent-particle optics (5 atoms, 144 k-points, 1 k-point for the optics, 14 empty bands): 14 s on 4 vCPUs (Intel Xeon).", "Together these used 7.3 vCPU-minutes."]}}